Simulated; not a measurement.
{"formula": "MnCmTeO6", "space_group": "C2/c", "property": "magnetic ground state among collinear orders", "method": {"name": "r²SCAN+U (U = 1.7 eV on Mn)", "program": "dft", "known_error": "On oxides and halides with a U in our tests, it told rightly whether a magnet has a net moment or is an antiferromagnet in 158 of 184, missed measured ordered moments by 0.3 μB on average, and gave an order to 10 of 11 that really have none."}, "notes": ["The moments are spins alone, and a site's is that within a sphere whose radius is about 0.4 of its atom's shortest bond.", "A label such as O2 counts that element's sites, in the structure's order.", "The values with spin–orbit coupling rest on a further run, with no atom moved and the spins started along c. All the others leave it out.", "Nearly all the compounds of Cm from which the hull is built are copies of like elements' compounds, so a missing competing phase is likelier than usual.", "In our tests on oxides, the gap in r²SCAN with a U missed measured ones by 0.5 eV on average, and was about as often too wide as too narrow.", "With a U, an order of the d orbitals can distort a crystal far more than it really does."], "caution": "Some of these results are doubtful; see the notes after them.", "values": {"magnetic_order": "antiferromagnetic", "kind_of_order_is_decided_in_this_method": true, "net_moment_μB_per_formula_unit": 0.0, "site_moments_μB": {"Mn": [3.37, -3.37], "Cm": [6.43, -6.43], "O2": [0.05, -0.05]}, "with_spin_orbit": {"sizes_of_spin_moments_μB": {"Mn": 3.37, "Cm": 6.25}}, "without_it_on_the_same_k_points": {"sizes_of_spin_moments_μB": {"Mn": 3.37, "Cm": 6.43}}, "list_of_orders": [{"order": "the ground state's order (spins opposed in half of the Cm–Mn pairs at 3.83 Å, none at 3.91 Å and half of the Mn–Mn pairs at 5.79 Å)", "energy_meV_per_magnetic_atom": -3.2}, {"order": "spins opposed in 3/4 of the Cm–Mn pairs at 3.83 Å, 1/4 at 3.91 Å and all of the Mn–Mn pairs at 5.79 Å", "energy_meV_per_magnetic_atom": -2.1}, {"order": "Cm opposed to Mn (spins opposed in all of the Cm–Mn pairs at 3.83 Å, all at 3.91 Å and none of the Mn–Mn pairs at 5.79 Å)", "energy_meV_per_magnetic_atom": -1.5}, {"order": "parallel spins", "energy_meV_per_magnetic_atom": 0}]}, "structure": {"cell": {"a": 5.322, "b": 8.799, "c": 10.061, "beta": 91.56}, "sites": [["Mn", "4e", 0, 0.3286, 0.25], ["Cm", "4a", 0, 0, 0], ["Te", "4e", 0, 0.6652, 0.25], ["O", "8f", 0.1304, 0.4962, 0.3562], ["O", "8f", 0.1604, 0.1932, 0.8652], ["O", "8f", 0.192, 0.1752, 0.3509]], "relaxed_in": "r²SCAN+U (U = 1.7 eV on Mn)", "starting_structure": "a guess, made by putting other elements into another crystal's structure, with its cell estimated from like compounds, by learned potentials and a fit to DFT's volumes"}, "ground_state": {"method": "r²SCAN+U", "program": "dft", "energy_above_hull_meV_per_atom": 0}, "notes_on_the_results": {"notes": ["By their coarse meshes of k-points, the list's energies can be several meV off.", "The crystal's relaxation began in space group P-31c with 18 atoms in the primitive cell, and didn't keep that symmetry.", "Spins are opposed in half of the Cm–Mn pairs at 3.83 Å and in none at 3.91 Å.", "This is the lowest state found from 11 collinear starts. The list's distances and energies, per Mn or Cm atom, are from rougher runs with fewer k-points, on the structure relaxed from parallel spins. With the two compared states relaxed and with the full k-points, this state lies 3.3 meV per Mn or Cm atom below parallel spins. The list leaves out further states, from −1.5 up.", "The electrons with a U may settle in several states, and this is the lowest that a search found in this cell. The orbitals with a U have less symmetry than the starting structure, and the atoms were free to follow. A run that starts from free atoms' orbitals, with high parallel spins, ends instead in a metal. Before DFT's relaxation, which may have begun from a structure that a learned potential had relaxed, that lies 8 meV per atom above the lowest state that a search of the orbitals finds."]}}